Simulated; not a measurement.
{"material": "amorphous Ga₀.₉Y₀.₁O₀.₉₁N₀.₃₉ on monolayer WSe₂", "family": "amorphous insulators on monolayer channels", "design": {"channel": "WSe2", "host": "Ga", "guest": "Y", "share": 0.1, "nitrogen": 0.3}, "what": "one cell of amorphous Ga₀.₉Y₀.₁O₀.₉₁N₀.₃₉", "formula": "Ga48Y5N21O48", "method": "Quenched from the melt with the learned potential PET-MAD, which also gave the vibrations, and relaxed with its cell in r²SCAN (our DFT code). The gap with vibrations is from one snapshot, so its difference from the gap at rest is noisy. A gap is at Γ. It passes over one filled level for every 20 anions, and up to as many empty ones that are spread over fewer than ten atoms. The optical permittivity is from r²SCAN in VASP.", "check_against_measurements": {"summary": "This method failed its check, against 20 barriers for holes by photoemission on MoS₂ and WS₂ of one or more layers. A change of insulator was 1.31 eV off (root mean square), where 0.5 was allowed and predicting no change gives 1.28. The values were 1.0 eV off, and the worst, one each of TiO₂ and ZnO, 2.5 eV. Three changes of channel on silica were 0.95 eV off, against 0.57. Six conduction edges by internal photoemission were from 0.4 eV too low to 1.4 eV too high. These figures are from before hydrogen was tethered to the anions in the melt. The channel's gap, which the barrier for electrons subtracts, is unchecked, as are the density, the permittivity and the bonds.", "properties": {}}, "caveats": ["By our own rule, a cell is partly crystallised if its cations' strongest Bragg peak is over half a perfect crystal's. Glassy ones have 0.15 to 0.4 of it, and some lie between.", "The hybrid's gaps of these glasses can miss those of real films by about 2 eV either way. Silica's is 9.9 eV against a measured 8.9 (Afanas'ev and Stesmans, 2000)."], "quench_ps": 14.7, "partly_crystallised": false, "density_g_cm3": 5.211, "optical_permittivity_zz": 4.183, "gap_ev": {"r2scan": 2.179, "hse06": 3.135, "dielectric_dependent_pbe0": 3.767, "dielectric_dependent_pbe0_with_vibrations": 3.725}, "cations": {"Ga": {"anions_around": 4.208, "median_bond_angstrom": 1.906}, "Y": {"anions_around": 6.6, "median_bond_angstrom": 2.3}}, "largest_force_left_ev_angstrom": 0.045, "structure_from_learned_potential": {"lattice_angstrom": [[11.572, 0.0, 0.0], [0.0, 11.572, 0.0], [0.0, 0.0, 11.572]], "sites_fractional": [["O", 0.6433, 0.7858, 0.9231], ["O", 0.453, 0.493, 0.9208], ["O", 0.4427, 0.5087, 0.3036], ["O", 0.3824, 0.9109, 0.9149], ["Ga", 0.7513, 0.4814, 0.1181], ["O", 0.1425, 0.4705, 0.3344], ["Ga", 0.084, 0.219, 0.2698], ["O", 0.2922, 0.1809, 0.6005], ["Ga", 0.7293, 0.1307, 0.9585], ["N", 0.4075, 0.7889, 0.3113], ["O", 0.7602, 0.8189, 0.1528], ["O", 0.9404, 0.087, 0.6728], ["Ga", 0.2906, 0.4219, 0.2979], ["N", 0.0425, 0.5835, 0.741], ["Ga", 0.2749, 0.0763, 0.7253], ["O", 0.372, 0.1205, 0.0718], ["Ga", 0.8632, 0.21, 0.7358], ["Ga", 0.3182, 0.7628, 0.901], ["Ga", 0.3452, 0.5504, 0.0339], ["Ga", 0.4907, 0.6578, 0.3687], ["Ga", 0.8365, 0.3272, 0.3206], ["Y", 0.8725, 0.0062, 0.1626], ["Ga", 0.0645, 0.4287, 0.7164], ["Ga", 0.7751, 0.8428, 0.4972], ["O", 0.5032, 0.2542, 0.2529], ["Ga", 0.5787, 0.1414, 0.734], ["Ga", 0.6412, 0.8798, 0.056], ["O", 0.8548, 0.9744, 0.4532], ["Ga", 0.1061, 0.6689, 0.618], ["O", 0.8298, 0.1791, 0.0762], ["O", 0.172, 0.3309, 0.7846], ["Ga", 0.5493, 0.6448, 0.9184], ["O", 0.5212, 0.9094, 0.1501], ["N", 0.8085, 0.5721, 0.5985], ["Y", 0.0517, 0.5381, 0.1796], ["O", 0.9832, 0.8877, 0.0674], ["Ga", 0.5156, 0.9216, 0.3178], ["Ga", 0.8856, 0.5988, 0.4559], ["N", 0.5558, 0.1454, 0.5724], ["N", 0.2526, 0.7215, 0.598], ["O", 0.0716, 0.2423, 0.4304], ["O", 0.3483, 0.3772, 0.4521], ["Ga", 0.6562, 0.6329, 0.6301], ["Ga", 0.931, 0.2925, 0.0304], ["N", 0.8645, 0.7477, 0.3869], ["O", 0.6944, 0.069, 0.2374], ["O", 0.6362, 0.6349, 0.311], ["N", 0.2435, 0.2564, 0.2366], ["O", 0.7316, 0.1471, 0.8046], ["O", 0.4342, 0.7365, 0.7811], ["N", 0.7827, 0.2112, 0.4231], ["Ga", 0.2816, 0.0083, 0.998], ["Ga", 0.7305, 0.0617, 0.3952], ["O", 0.5956, 0.1875, 0.0274], ["O", 0.0091, 0.0803, 0.2717], ["O", 0.6418, 0.921, 0.4148], ["N", 0.8996, 0.4356, 0.4294], ["Y", 0.8662, 0.7503, 0.9993], ["N", 0.4167, 0.6947, 0.0219], ["Ga", 0.8832, 0.6852, 0.7016], ["Ga", 0.4523, 0.9219, 0.7688], ["Ga", 0.4537, 0.201, 0.9442], ["Ga", 0.0602, 0.4012, 0.4475], ["N", 0.5078, 0.6217, 0.5389], ["Ga", 0.1221, 0.8136, 0.0826], ["Y", 0.0106, 0.0736, 0.4973], ["Ga", 0.1012, 0.6365, 0.8831], ["O", 0.7318, 0.3104, 0.6506], ["O", 0.1523, 0.8838, 0.4122], ["N", 0.6268, 0.5551, 0.78], ["O", 0.9641, 0.3303, 0.2061], ["N", 0.1582, 0.7887, 0.9139], ["N", 0.3856, 0.4457, 0.6842], ["O", 0.2394, 0.5505, 0.8993], ["Ga", 0.7539, 0.5181, 0.8813], ["O", 0.4268, 0.1047, 0.8108], ["Ga", 0.0399, 0.7663, 0.3697], ["Ga", 0.3039, 0.4201, 0.8351], ["Ga", 0.1119, 0.2113, 0.8809], ["Ga", 0.279, 0.3371, 0.5925], ["O", 0.746, 0.9831, 0.0063], ["N", 0.2566, 0.9001, 0.1357], ["O", 0.6715, 0.5734, 0.0153], ["Ga", 0.7665, 0.7039, 0.2622], ["Ga", 0.7167, 0.8655, 0.7872], ["N", 0.7329, 0.7825, 0.6446], ["Ga", 0.8319, 0.4125, 0.5838], ["O", 0.9501, 0.2199, 0.8775], ["O", 0.1378, 0.9886, 0.6254], ["Ga", 0.3868, 0.6573, 0.6472], ["O", 0.3273, 0.3045, 0.9489], ["O", 0.8433, 0.6406, 0.8488], ["O", 0.5459, 0.2809, 0.8252], ["Ga", 0.6445, 0.2101, 0.1786], ["Ga", 0.5635, 0.4029, 0.3024], ["O", 0.5952, 0.3948, 0.462], ["Ga", 0.4167, 0.083, 0.5232], ["O", 0.8305, 0.4153, 0.9864], ["N", 0.368, 0.9621, 0.6319], ["Ga", 0.3978, 0.8009, 0.1416], ["O", 0.0162, 0.6236, 0.0158], ["O", 0.148, 0.4269, 0.5777], ["Ga", 0.4639, 0.4614, 0.526], ["O", 0.8646, 0.87, 0.8423], ["Ga", 0.3733, 0.1557, 0.2377], ["O", 0.9977, 0.7911, 0.6539], ["Y", 0.0258, 0.9408, 0.7782], ["O", 0.0954, 0.2873, 0.0234], ["Ga", 0.2393, 0.8771, 0.5725], ["N", 0.2533, 0.477, 0.1382], ["N", 0.1831, 0.0664, 0.8673], ["Ga", 0.2405, 0.3228, 0.0849], ["Ga", 0.2749, 0.9081, 0.3067], ["O", 0.6011, 0.9712, 0.7695], ["O", 0.9439, 0.34, 0.6739], ["O", 0.8521, 0.5871, 0.1848], ["Ga", 0.5262, 0.4286, 0.7842], ["O", 0.0465, 0.6386, 0.4704], ["N", 0.7029, 0.3658, 0.2208], ["N", 0.3889, 0.0339, 0.3546], ["O", 0.0892, 0.7231, 0.224], ["Ga", 0.6575, 0.2542, 0.5183]]}, "structure_after_r2scan": {"lattice_angstrom": [[11.513, 0.113, -0.227], [0.113, 11.784, 0.127], [-0.227, 0.127, 11.407]], "sites_fractional": [["O", 0.6414, 0.7875, 0.92], ["O", 0.4589, 0.4922, 0.9288], ["O", 0.444, 0.5083, 0.3091], ["O", 0.3806, 0.9064, 0.912], ["Ga", 0.7537, 0.482, 0.1211], ["O", 0.1424, 0.467, 0.3361], ["Ga", 0.0873, 0.2184, 0.2695], ["O", 0.2898, 0.1857, 0.6003], ["Ga", 0.7295, 0.1298, 0.959], ["N", 0.4088, 0.7906, 0.3134], ["O", 0.7615, 0.8184, 0.1511], ["O", 0.937, 0.0899, 0.6763], ["Ga", 0.2896, 0.4177, 0.2998], ["N", 0.0386, 0.5816, 0.7396], ["Ga", 0.2569, 0.0746, 0.7137], ["O", 0.3742, 0.115, 0.0719], ["Ga", 0.8605, 0.2141, 0.7339], ["Ga", 0.3184, 0.7603, 0.8956], ["Ga", 0.3484, 0.55, 0.0379], ["Ga", 0.4914, 0.6577, 0.3697], ["Ga", 0.8389, 0.3242, 0.3225], ["Y", 0.8758, 0.0042, 0.1654], ["Ga", 0.0647, 0.4296, 0.7158], ["Ga", 0.7782, 0.84, 0.4941], ["O", 0.5042, 0.2534, 0.2521], ["Ga", 0.5763, 0.1476, 0.7339], ["Ga", 0.6387, 0.8806, 0.0522], ["O", 0.859, 0.969, 0.4485], ["Ga", 0.1045, 0.6705, 0.6203], ["O", 0.8357, 0.1753, 0.0747], ["O", 0.1735, 0.3322, 0.7906], ["Ga", 0.5456, 0.6465, 0.9166], ["O", 0.5225, 0.9053, 0.1503], ["N", 0.8071, 0.5708, 0.5943], ["Y", 0.051, 0.5429, 0.1815], ["O", 0.9838, 0.8916, 0.0641], ["Ga", 0.5143, 0.9203, 0.3189], ["Ga", 0.8868, 0.5973, 0.4531], ["N", 0.5531, 0.1495, 0.5697], ["N", 0.2509, 0.7242, 0.6153], ["O", 0.0711, 0.2439, 0.4303], ["O", 0.3515, 0.3739, 0.4554], ["Ga", 0.6547, 0.6308, 0.6278], ["Ga", 0.9316, 0.2913, 0.0331], ["N", 0.8654, 0.7473, 0.3859], ["O", 0.6969, 0.0726, 0.2352], ["O", 0.6363, 0.6392, 0.313], ["N", 0.246, 0.2566, 0.2397], ["O", 0.7297, 0.151, 0.804], ["O", 0.4342, 0.7127, 0.7905], ["N", 0.7893, 0.2056, 0.4273], ["Ga", 0.2828, 0.0063, 0.9962], ["Ga", 0.7322, 0.0605, 0.3942], ["O", 0.5974, 0.1909, 0.0249], ["O", 0.0135, 0.082, 0.2739], ["O", 0.6429, 0.9254, 0.4176], ["N", 0.8979, 0.4361, 0.4275], ["Y", 0.8645, 0.7575, 0.9971], ["N", 0.4155, 0.6926, 0.0272], ["Ga", 0.8822, 0.6813, 0.6981], ["Ga", 0.4511, 0.9444, 0.7746], ["Ga", 0.452, 0.2006, 0.9448], ["Ga", 0.0593, 0.3987, 0.4479], ["N", 0.5034, 0.6167, 0.5393], ["Ga", 0.1229, 0.8132, 0.078], ["Y", 0.9985, 0.0845, 0.4976], ["Ga", 0.1001, 0.637, 0.8825], ["O", 0.7355, 0.311, 0.6496], ["O", 0.1579, 0.8756, 0.4112], ["N", 0.6288, 0.5528, 0.7785], ["O", 0.9634, 0.3277, 0.2064], ["N", 0.1571, 0.7867, 0.9091], ["N", 0.3833, 0.4543, 0.6865], ["O", 0.2397, 0.55, 0.8999], ["Ga", 0.7578, 0.5253, 0.884], ["O", 0.4306, 0.1042, 0.8144], ["Ga", 0.0409, 0.7645, 0.3692], ["Ga", 0.3059, 0.422, 0.8393], ["Ga", 0.1098, 0.2109, 0.8806], ["Ga", 0.2829, 0.3404, 0.5969], ["O", 0.7422, 0.9837, 0.0074], ["N", 0.2562, 0.8994, 0.1323], ["O", 0.6762, 0.5804, 0.0165], ["Ga", 0.7648, 0.7029, 0.2599], ["Ga", 0.7123, 0.8614, 0.7803], ["N", 0.7317, 0.7776, 0.6408], ["Ga", 0.8311, 0.4142, 0.5816], ["O", 0.9483, 0.2304, 0.876], ["O", 0.1329, 0.9876, 0.6219], ["Ga", 0.3825, 0.6391, 0.6539], ["O", 0.3325, 0.3081, 0.9567], ["O", 0.8428, 0.6465, 0.8486], ["O", 0.5346, 0.2831, 0.8186], ["Ga", 0.6449, 0.2132, 0.1781], ["Ga", 0.5631, 0.4003, 0.2992], ["O", 0.6003, 0.3916, 0.4607], ["Ga", 0.4146, 0.0837, 0.5214], ["O", 0.8356, 0.4202, 0.9921], ["N", 0.3627, 0.9667, 0.6311], ["Ga", 0.399, 0.8001, 0.1415], ["O", 0.0172, 0.6314, 0.0163], ["O", 0.1497, 0.4286, 0.5794], ["Ga", 0.4685, 0.4608, 0.5185], ["O", 0.8613, 0.8739, 0.8395], ["Ga", 0.3748, 0.1547, 0.2365], ["O", 0.9928, 0.7897, 0.6514], ["Y", 0.0223, 0.9362, 0.7773], ["O", 0.0973, 0.2766, 0.028], ["Ga", 0.2388, 0.8748, 0.5719], ["N", 0.2542, 0.476, 0.1387], ["N", 0.1809, 0.0677, 0.8633], ["Ga", 0.2395, 0.3258, 0.0862], ["Ga", 0.2748, 0.9071, 0.3048], ["O", 0.603, 0.9738, 0.7634], ["O", 0.9499, 0.3378, 0.667], ["O", 0.8533, 0.5848, 0.1923], ["Ga", 0.5279, 0.4326, 0.7902], ["O", 0.0488, 0.6353, 0.4694], ["N", 0.7015, 0.3653, 0.2192], ["N", 0.3879, 0.0318, 0.3534], ["O", 0.0899, 0.7238, 0.2234], ["Ga", 0.6608, 0.2498, 0.5172]]}, "run_times": ["r²SCAN and HSE06 on the channel in our DFT code, 2 runs (3 to 12 atoms): 24 to 45 s each on 16 vCPUs (AMD EPYC, Intel Xeon).", "melt, quench and vibrations of the glass with PET-MAD, 6 runs (122 atoms): 3,070 to 3,179 s each on 4 vCPUs (AMD EPYC).", "r²SCAN relaxation of the glass in our DFT code, 6 runs (122 atoms): 393 to 597 s each on 16 vCPUs (AMD EPYC).", "levels of the glass in our DFT code, once with HSE06 and twice with dielectric-dependent PBE0, 6 runs (122 atoms): 424 to 635 s each on 16 vCPUs (AMD EPYC).", "melt and quench of the film with PET-MAD, 16 runs (159 atoms): 1,515 to 3,329 s each on 4 vCPUs (AMD EPYC, Intel Xeon).", "relaxation of the sheet on the film with PET-MAD and D3, 16 runs (195 atoms): 482 to 819 s each on 4 vCPUs (AMD EPYC, Intel Xeon).", "r²SCAN+rVV10 relaxation of the stack in our DFT code, 16 runs (195 atoms): 88 to 171 s each on 16 vCPUs (AMD EPYC, Intel Xeon)."]}